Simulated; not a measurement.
{"formula": "AgBiCr4O14", "space_group": "I4", "property": "large polarons", "method": {"name": "r²SCAN, by Fröhlich's model and Feynman's solution of it, from the band masses, the Born charges and the vibrations at Γ", "program": "dft", "known_error": "In our tests on six simple semiconductors and halides, the electrons' coupling lay within 20% of the value that follows from measurements in five (listed by Devreese, arXiv:cond-mat/0004497) and was half of it in CuCl (whose measured phonon we took from memory), and holes, edges of d or f bands and compounds of Pb, Bi or Po weren't tested."}, "notes": ["Spin–orbit coupling is left out. Where an edge is made of the levels of Bi, other than s levels, it can change that carrier's mass severalfold, and the other values change with the mass.", "Masses are in electron masses, at the polar phonons' energy from each band edge, and α is the Fröhlich coupling. The model leaves out short-range forces, which can trap a carrier whatever its α.", "Here k is in the reciprocal vectors of the cell that is given.", "The remaining notes are on the crystal's structure and ground state.", "With spin–orbit coupling a gap in r²SCAN is usually too narrow, so it needn't be nearer the real one than the gap without."], "caution": "Some of these results are doubtful; see the notes after them.", "values": {"electron_frohlich_coupling": null, "electron_polaron_binding_meV": null, "electron_polaron_mass_m_e": null, "hole_frohlich_coupling": null, "hole_polaron_binding_meV": null, "hole_polaron_mass_m_e": null, "mean_longitudinal_polar_phonon_meV": null}, "structure": {"cell": {"a": 8.537, "c": 8.056}, "sites": [["Ag", "2a", 0, 0, -0.0075], ["Bi", "2a", 0, 0, 0.4107], ["Cr", "8c", 0.1205, 0.3379, 0.7104], ["O", "4b", 0, 0.5, 0.1861], ["O", "8c", 0.0724, 0.246, 0.8743], ["O", "8c", 0.0991, 0.2256, 0.5491], ["O", "8c", 0.1031, 0.8015, 0.2227]], "relaxed_in": "r²SCAN", "starting_structure": "a measured one from the Crystallography Open Database"}, "ground_state": {"method": "r²SCAN", "program": "dft", "energy_above_hull_meV_per_atom": 0, "magnetic_order": "none"}, "notes_on_the_results": {"notes": ["A vibration at Γ is too near zero to tell whether the crystal would distort. It lies at 22i cm⁻¹, and its kinetic energy is 84% O and 16% Cr.", "ε∞ is 4.84. What follows is for the undistorted crystal, and leaves out any vibration that stays imaginary with the long wave's own field. By the others, 1/ε∞ − 1/ε₀, as a mean over directions, is 0.162. The longitudinal polar modes that screen most lie between 15 and 128 meV. One mean stands for them only roughly. Of all this, only ε∞ counts as a value.", "Electrons, at the zone-boundary point k = (1, 0, 0): the conductivity mass is 6.9, and α uses ⟨√m⟩² = 7.2. Summed over the polar modes, α is 9.37, and with a mean phonon of 35 meV the length √(ħ/2mω) is 3.9 Å. The polaron is bound by 428 meV, and its mass is 710. The polaron's binding and mass are unsure, since so strongly coupled a carrier may well trap itself and hop, which a large polaron's model doesn't describe. None of these numbers for the electrons counts as a value, since the crystal may distort, and since in r²SCAN another valley at a point near k = (0.28, 0.35, 0), or a flat stretch of the band, lies within 0.05 eV of their edge, and the model leaves that out.", "Holes, at the zone-boundary point k = (0.5, 0.5, 0.5): the conductivity mass is 19, and α uses ⟨√m⟩² = 29. Summed over the polar modes, α is 18.73, and with a mean phonon of 35 meV the length √(ħ/2mω) is 1.9 Å. The polaron is bound by 1420 meV, and its mass is 45000. By direction and band, the masses run from about 20 to 83 or more, so one mass stands for them only roughly. The polaron's binding and mass are unsure, since so strongly coupled a carrier may well trap itself and hop, which a large polaron's model doesn't describe. None of these numbers for the holes counts as a value, since the crystal may distort, and since their band is so far from a parabola that the fitted conductivity mass may be far too light.", "The remaining notes are on the crystal's structure and ground state.", "Without spin–orbit coupling, a wide gap in r²SCAN of an oxide of Bi is typically within about 10% of the measured edge of absorption."]}, "run_times": {"this_property": ["r²SCAN DFPT Γ-point phonons, permittivity and Born charges with their ground state (20 atoms, 4×4×4 k-mesh, further k-points of its own for the field's response): 75 s on 16 vCPUs (AMD EPYC).", "r²SCAN single point with band energies, 2 runs (20 atoms, 32 k-points): 14 s (bands at 49 k-points) and 30 s (bands at 98 k-points) on 16 vCPUs (AMD EPYC).", "r²SCAN single point with band energies, 3 runs (20 atoms, 32 k-points, bands at 14 k-points): 11 to 14 s each on 4 vCPUs (AMD EPYC), summing to 37 s.", "Together these used 34 vCPU-minutes."]}}